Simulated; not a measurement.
{"step": "AlH3(N(CH3)3)* → AlH2(N(CH3)3)* + H*", "covered_by": "Al*, 16 in the cell, or 14.9 a nm²", "face": "RuAl(100)", "about": "Part of a network of reactions for the thermal atomic layer deposition of RuAl on itself. The slab was cut from the crystal at rev-vdW-DF2's lattice (a = 2.993 Å), and is 8.8 Å thick, with its lowest 57% of atoms held and Al outermost. In rev-vdW-DF2 it had the lowest surface energy of 8 endings of 5 low-index faces that aren't polar, each in its smallest cell, at chemical potentials midway between those of the film's equilibria with its two neighbouring solids. In rev-vdW-DF2's tests of this slab with Cl, CO and an adatom, a finer k-mesh than the energies' moved an energy of adsorption by up to 0.02 eV (0.9%), a wider cell (where the site was the same) by 0.02 eV (0.9%), and more held layers by 0.02 eV (1.2%), where the percentages are of those energies' mean size.", "method": "Plane-wave PAW DFT in our DFT code. rev-vdW-DF2 made the structures and vibrations, from starts that learned potentials proposed, and r²SCAN+rVV10, optB88-vdW and RPBE are single points on those structures. optB88-vdW is close kin to rev-vdW-DF2, so their agreement shows little. RPBE has no dispersion, so it binds large fragments too weakly, to the slab and to each other. A star marks what is adsorbed. Energies are electronic, with no zero-point energy unless they say so. PET-MAD ran with D3 dispersion. The slab is Al48Ru36, with its lowest 48 atoms held, in a cell of 1.07 nm² by 30 Å, with a dipole correction. Its k-mesh is 2×2 shifted for structures and 3×3 for energies, which are extrapolated from a Gaussian smearing of 0.2 eV. Each energy had a search for lower electronic states. rev-vdW-DF2's also tested for a magnet, and the other methods have spin only where it found one. In a bond or a structure the slab's atoms are marked (s) and the layer's (l), and z is from the slab's highest atom under the layer alone. Atoms count as bonded within 1.22 times the sum of their covalent radii plus 0.1 Å, and hollows of different stacking aren't told apart. Wavenumbers are with the slab held still, so by the reduced mass the stretch of a bond to one of its atoms is too low, by up to about half where that atom is much the lighter. The layer is held still too, so the stretch of a heavy atom's bond to one of its light atoms can be several times too low. The layer serves as the surface. Its atoms stay near their places in the lowest arrangement found in which all touch the slab, and none of the slab's moves by over about 1.8 Å. Each energy is taken against that layer alone. Whatever the equation names is added to the whole layer. Whether such a layer would form, or last at a process's temperature, isn't tested here. Each reactant and product is at its lowest found, in a cell of its own with the whole layer.", "the_layer_alone_in_rev-vdW-DF2": {"copies_by_their_bonds": {"Al to 4 Al and 1 Ru": 8, "Al to 4 Al": 4, "no bond to the slab": 4}, "contacts_of_bonding_length_between_copies": {"Al–Al": 40}}, "search": "The learned potential PET-MAD began 18 scans and 40 guesses with the bonds half made, and refined the lowest. DFT tried 3 of its lowest paths, and a lower one may exist. Moves between sites are taken to be faster than the step.", "known_errors": ["Against 15 barriers of small molecules on Ru, Rh, Ir and NiAl, derived from measurements (three are those of functionals that match molecular beams, one of them RPBE), the mean absolute error was 0.41 eV (46% of the mean size) in rev-vdW-DF2, 0.50 (55%) in r²SCAN+rVV10, 0.35 (39%) in optB88-vdW and 0.16 (18%) in RPBE. On average rev-vdW-DF2 put the 7 from the gas 0.56 eV (77%) too low, the 5 splittings on the surface 0.29 eV (31%) too low and the 3 recombinations 0.28 eV (22%) too high. In rev-vdW-DF2, 29 differences between them of over 0.2 eV (0.87 on average) were 58% off, and 86% had the right sign. So rev-vdW-DF2 missed our pass mark (0.2 eV and 25%, with differences under 50% off and 85% right in sign). RPBE met it. Trends between faces are barely tested. No measured case had a halogen, a precursor or a large ligand, or was on Mo or a silicide.", "In all 26 whole reactions that were checked against tabulated enthalpies (of metal halides, carbonyls and RuO₄), all four methods put the way from the gaseous precursor to the film too far uphill, by a mean 1.6 to 1.9 eV a molecule (47% to 57% of the mean size). Their spread doesn't show this error, and how it's shared among the steps is unknown.", "That check is of clean faces. Among spectators only two values were checked, water's binding among O on Ru and CO's barrier to burning among O on Rh (with 0.44 of a layer, against the measured 0.5), and the mean absolute error was 0.18 eV (20% of the mean size) in rev-vdW-DF2, 0.33 (37%) in r²SCAN+rVV10, 0.18 (21%) in optB88-vdW and 0.27 (30%) in RPBE. These are too few for a pass.", "A lower arrangement may exist. A fragment that is no step's reactant has seldom had such a start.", "Of 161 random states and tops on covered faces, a search twice as long from another seed found one lower by over 0.1 eV for 29 (18%), by 1.12 eV at most, and only a higher one for 25. It found one for 1 of the 2 that had none.", "In 14 random cases with no spin in the narrower cells, VASP's r²SCAN+rVV10 gave the saddles' heights over their two ends within 0.008 eV of this program's on average (1.0% of their mean size), and 0.04 eV at worst."], "outcome": "The top is a saddle that was converged on DFT's forces, with a negative curvature along its mode. DFT relaxations from its two sides gave the structures before and after it. Those could stop at 0.05 eV/Å, so either may be a shelf and no true minimum.", "top_above_the_reactants_eV": {"covered": {"rev-vdW-DF2": 0.11, "r²SCAN+rVV10": -0.03, "optB88-vdW": 0.19, "RPBE": 0.32, "range": "0.35 eV, 215% of their mean size (0.22 eV without RPBE)"}, "clean": {"rev-vdW-DF2": 0.88, "r²SCAN+rVV10": 1.01, "optB88-vdW": 0.86, "RPBE": 0.84}}, "top_above_the_free_molecule_eV": {"covered": {"rev-vdW-DF2": -0.95, "r²SCAN+rVV10": -1.28, "optB88-vdW": -0.91, "RPBE": 0.0, "range": "1.28 eV, 163% of their mean size (0.37 eV without RPBE)", "signs": "too near zero to tell"}, "clean": {"rev-vdW-DF2": -1.23, "r²SCAN+rVV10": -1.32, "optB88-vdW": -1.21, "RPBE": -0.44}}, "rise_of_the_top_from_the_clean_face_eV": {"rev-vdW-DF2": 0.28, "r²SCAN+rVV10": 0.04, "optB88-vdW": 0.3, "RPBE": 0.44, "range": "0.40 eV, 151% of their mean size (0.26 eV without RPBE)", "signs": "agree"}, "rates": {"about": "By transition-state theory, at kT/h over the highest in free energy of the top and the two sides, with no tunnelling, diffusion or count of equivalent paths. Where two fragments meet, a constant is per site, and is to be multiplied by both coverages. The adsorbate's atoms vibrate harmonically on a rigid slab, with imaginary modes and those under 50 cm⁻¹ raised to that, which understates the entropy of what is loosely bound. They leave out the layer's own vibrations and the entropy of its arrangements. The products apart have no energy here, so no rise to them is counted.", "°C": [200, 300, 400], "forward": {"rev-vdW-DF2_zero_point_change_to_the_top_eV": -0.01, "rev-vdW-DF2_prefactor_over_the_top_at_300_°C_per_s": "7.6e+11", "log10_rate_constant_per_s": {"rev-vdW-DF2": [10.9, 11.0, 11.1], "r²SCAN+rVV10": [12.3, 12.2, 12.2], "optB88-vdW": [10.0, 10.3, 10.5], "RPBE": [8.6, 9.1, 9.5], "range": [3.7, 3.1, 2.7], "range_without_RPBE": [2.3, 1.9, 1.7]}}, "from_the_gas": {"about": "Of an ideal gas that is trapped at every collision, and then either leaves or takes this step, on 15 sites a nm².", "collisions_per_site_and_s_at_10_Pa": [8600.0, 7800.0, 7200.0], "log10_chance_per_collision": {"rev-vdW-DF2": [0.0, 0.0, 0.0], "r²SCAN+rVV10": [0.0, 0.0, 0.0], "optB88-vdW": [0.0, 0.0, 0.0], "RPBE": [-5.1, -4.9, -4.8], "range": [5.1, 4.9, 4.8], "range_without_RPBE": [0.0, 0.0, 0.0]}}}, "in_rev-vdW-DF2": {"apart": {"AlH3(N(CH3)3)*": "Al to 1 Al; H to 1 Al", "H*": "H to 1 Al"}, "along_the_path": {"before": {"eV_against_the_top_on_the_structures_mesh": -0.01, "parting_Al1–H17_Å": 1.9, "bonded": "Al to 3 Al; H to 1 Al (×2)"}, "top": {"eV_against_the_top_on_the_structures_mesh": 0.0, "parting_Al1–H17_Å": 2.12, "bonded": "Al to 4 Al; H to 1 Al (×2)"}, "after": {"eV_against_the_top_on_the_structures_mesh": -0.18, "parting_Al1–H17_Å": 3.6, "bonded": "Al to 4 Al; H to 1 Al (×2)"}}, "at_the_top": {"bonds_to_the_slab_Å": {"Al1–Al(l)": [2.61, 2.81, 3.13, 3.16], "H16–Al(l)": [1.7], "H17–Al(l)": [1.67]}, "own_bonds_Å": {"Al1–N6": 2.11, "C2–N6": 1.49, "N6–C7": 1.48, "N6–C11": 1.48, "Al1–H15": 1.62, "Al1–H16": 1.85}, "bader_charge_e": "not given, as its basins were doubtful", "work_function_eV": {"the_layer_alone": 4.3, "with_it": 3.04}, "wavenumbers_cm-1": "43i 59 63 68 113 146 221 228 247 291 298 319 392 402 421 436 492 593 681 777 801 944 974 981 1031 1077 1081 1208 1220 1227 1331 1383 1384 1418 1422 1429 1433 1444 1452 1461 1534 1704 2912 2925 2929 2982 3000 3004 3036 3038 3046", "structure_Å": "Al1 0.00 0.00 4.07; C2 -2.27 0.64 5.81; H3 -2.91 0.72 4.91; H4 -2.90 0.46 6.69; H5 -1.71 1.57 5.92; N6 -1.32 -0.49 5.64; C7 -0.47 -0.60 6.85; H8 0.22 -1.44 6.73; H9 0.11 0.33 6.97; H10 -1.10 -0.75 7.74; C11 -2.10 -1.74 5.46; H12 -1.42 -2.60 5.36; H13 -2.75 -1.90 6.34; H14 -2.71 -1.66 4.55; H15 0.07 1.57 4.49; H16 1.79 -0.22 4.51; H17 0.48 -2.03 4.46; Al(l) 2.60 -0.08 3.02; Al(l) 0.24 -0.61 1.54; Al(l) 0.65 -2.89 3.05; Al(l) -2.11 0.95 1.91"}}, "doubts": ["Some of these results are doubtful; see the notes after them."], "notes_on_the_results": {"doubts": ["In rev-vdW-DF2 1 of 5 starts of AlH3(N(CH3)3)* didn't stay as they were. The lowest of those became AlH2(N(CH3)3)* + H*, 0.12 eV above the given state, which may be short-lived.", "The layer itself may not last. In rev-vdW-DF2 a structure of it in which a copy rose out of contact with the slab lay 0.46 eV lower, and was set aside."]}, "run_times": ["a search for a fragment's layers with the learned potential PET-MAD (108 atoms): 731 s on 16 vCPUs (AMD EPYC).", "anneals by molecular dynamics, and relaxations with a learned potential, and not DFT (100 atoms): 118 s on one shared H100.", "relaxations with a learned potential, and not DFT (100 atoms): 1 s on one shared H100.", "rev-vdW-DF2 relaxation of a slab in our DFT code, 5 runs (100 atoms): 37 to 113 s each on 16 vCPUs (AMD EPYC, Intel Xeon).", "rev-vdW-DF2 single point on a slab in our DFT code, with a search for lower electronic states, 4 runs (100 to 117 atoms): 21 to 1,519 s each on 16 vCPUs (AMD EPYC, Intel Xeon).", "a search for a fragment's poses with the learned potential PET-MAD (117 atoms): 1,476 s on 16 vCPUs (AMD EPYC).", "a search for a step's saddles with the learned potential PET-MAD (117 atoms): 1,305 s on 16 vCPUs (Intel Xeon).", "rev-vdW-DF2 search for a saddle and its ends in our DFT code, with the learned potential PET-MAD choosing the steps (117 atoms): 740 s on 16 vCPUs (AMD EPYC).", "r²SCAN+rVV10 single point on a slab in our DFT code, with a search for lower electronic states, 2 runs (100 to 117 atoms): 263 to 276 s each on 16 vCPUs (AMD EPYC, Intel Xeon).", "optB88-vdW single point on a slab in our DFT code, with a search for lower electronic states, 2 runs (100 to 117 atoms): 50 to 52 s each on 16 vCPUs (AMD EPYC).", "RPBE single point on a slab in our DFT code, with a search for lower electronic states, 2 runs (100 to 117 atoms): 34 to 59 s each on 16 vCPUs (AMD EPYC, Intel Xeon).", "rev-vdW-DF2 force constants of an adsorbate by finite differences in our DFT code, 3 runs (117 atoms): 661 to 1,297 s each on 16 vCPUs (AMD EPYC, Intel Xeon)."]}